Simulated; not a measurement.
{"formula": "Y3RuSn3", "space_group": "C2/m", "property": "magnetic ground state among collinear orders", "method": {"name": "r²SCAN", "program": "dft", "known_error": "On metals with no moment on V to Ni or in an f shell in our tests, it told rightly whether a magnet has a net moment or is an antiferromagnet in 4 of 7, gave moments to 7 of 18 that have no magnetic order, and made weak magnets' moments several times too large. Its competing phases and elements may have used any of our builds. Put on one zero, their energies agreed within 0.13 meV per atom in nine of ten, but about one magnetic run in fifty ended in another state."}, "notes": ["The moments are spins alone, and a site's is that within a sphere whose radius is about 0.4 of its atom's shortest bond.", "A label such as Y2 counts that element's sites, in the structure's order.", "The values with spin–orbit coupling rest on a further run, with no atom moved and the spins started along c. All the others leave it out."], "caution": "Some of these results are doubtful; see the notes after them.", "values": {"magnetic_order": "ferromagnetic", "kind_of_order_is_decided_in_this_method": false, "net_moment_μB_per_formula_unit": 0.38, "magnetisation_T": 0.025, "site_moments_μB": {"Y2": 0.1, "Ru": 0.04}, "spin_polarisation_at_fermi_level_percent": -10, "with_spin_orbit": {"net_spin_moment_μB_per_formula_unit": 0.36}, "without_it_on_the_same_k_points": {"net_spin_moment_μB_per_formula_unit": 0.37}, "list_of_orders": [{"order": "parallel spins", "energy_meV_per_magnetic_atom": 0}, {"order": "no moments", "energy_meV_per_magnetic_atom": 3.7}]}, "structure": {"cell": {"a": 11.139, "b": 4.441, "c": 15.002, "beta": 108.68}, "sites": [["Y", "4i", 0.0216, 0, 0.3822], ["Y", "4i", 0.1009, 0, 0.9225], ["Y", "4i", 0.2361, 0, 0.2419], ["Ru", "4i", 0.2596, 0, 0.6163], ["Sn", "4i", 0.3506, 0, 0.4638], ["Sn", "4i", 0.3756, 0, 0.923], ["Sn", "4i", 0.4776, 0, 0.7652]], "relaxed_in": "r²SCAN", "starting_structure": "a calculated one from the Alexandria database"}, "ground_state": {"method": "r²SCAN", "program": "dft", "energy_above_hull_meV_per_atom": 24}, "notes_on_the_results": {"notes": ["By their coarse meshes of k-points, the list's energies can be several meV off.", "The polarisation is averaged over about 0.1 eV, and is negative since it favours the minority spin.", "The magnetic order is undecided, since the lowest states are too close to rank with confidence. One of them has no moments, and the values are for another. DFT often gives a metal weak moments that the real one lacks, so this one's may not be real.", "No state is clearly lower than this one, of those found from seven collinear starts. The list's distances and energies, per magnetic atom, are from rougher runs with fewer k-points, on the structure relaxed from parallel spins. With the full k-points, and relaxed only where that promised a gain, the best other state lies 3.6 meV per magnetic atom higher. Most of the moment lies outside the spheres of the atoms that count as magnetic, so these energies aren't couplings between those atoms' spins. One rougher run, whose opposed spins are slight within the atomic spheres, ended 1.8 meV per magnetic atom below parallel spins, and isn't counted among the other states. The atoms that count as magnetic here are 1/3 of the Y."]}}